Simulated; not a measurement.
{"formula": "Ga7AlAs8", "space_group": "F-43m", "property": "a dopant's or impurity's charge states, levels and formation energy", "of": {"defect": "V on Al's site"}, "series": ["Guests on Al's site in Ga7AlAs8 (F-43m)", "V on Al's site in different crystals"], "results": {"r²SCAN": {"method": {"name": "r²SCAN supercell at one k-point, searched from several starting structures in PBEsol, corrected for its size, and set against HSE06's band edges, with the energies of the states that are stable or nearly so from a larger supercell of 128 atoms at four k-points", "program": "VASP 6.6.1 for the supercells and the alignment of the band edges, and our DFT code for the host's permittivities, gap in HSE06 and competing phases, with our own scripts for the search, the relaxations and the size correction", "known_error": "As it's run here, against 45 measured levels of 3d metals on a site (19 in Si or Ge), this method was 0.21 eV off on average, or 17% of the gap (101% at worst), and mostly too high, where guessing mid-gap is 24% off. Any that it didn't find in the gap (8) count as at its edge. That missed our pass mark, since it often mistook the change from one guest to another. As it's run here, 30 levels of 3d metals were 0.19 eV from measured ones on average, or 22% of their mean depth, and mostly too high. Any that it didn't find in the gap (1) count as at its edge. The tests of the method as it's run here weren't blind: the calculation, and our rules for which values count, were refined after results on those cases had been seen, though nothing was fitted to them. With earlier builds and no larger supercell, a blind test passed our mark on 28 levels of Ti to Cu, nearly all in tetrahedral semiconductors, whose depths were 0.18 eV from measured ones on average (21% of the mean depth), though both in gaps of over 3.5 eV were 0.8 eV too high. Formation energies were checked only for 8 interstitial 3d metals in Si, and were 0.43 eV (16%) from measured ones on average, and mostly too low.", "formation_energies": "They are VASP's, all lowered by 0.03 eV, which is our DFT code's difference from it on single points at a charge of 0, each with its own elements. That is because VASP's PAW files here are lighter."}, "values": {"host_band_gap_in_HSE06_eV": 1.48, "stable_charges": [0, -1], "transition_levels": [{"charges": "0/-1", "above_valence_band_eV": 1.41, "below_conduction_band_eV": 0.07}], "formation_energy_with_fermi_level_at_valence_band_top_eV": {"0": 1.17, "-1": 2.58}, "formation_energy_with_fermi_level_in_mid_gap_eV": 1.17, "growth_for_these_energies": {"favours_the_defect": "most", "chemical_potentials_from_elements_at_0_K_eV": {"V": -0.57, "Al": -0.49}, "in_equilibrium_with": ["solid AlAs from the Materials Project", "solid VAs from the Materials Project"]}, "unpaired_electrons": {"0": 2, "-1": 3}}, "bader_charges": {"method": "Bader's partition of r²SCAN's density in our DFT code, on VASP's structures and spins, in units of e. They are usually much smaller than formal charges.", "by_the_cell's_charge": {"0": {"guest": 1.23, "atom_that_it_replaces": 2.1, "nearest_neighbours": [{"element": "As", "count": 4, "mean_charge": -0.89, "in_the_perfect_crystal": -1.11}]}, "−1": {"guest": 1.12, "atom_that_it_replaces": 2.1, "nearest_neighbours": [{"element": "As", "count": 4, "mean_charge": -0.9, "in_the_perfect_crystal": -1.11}]}}}, "second_code": {"method": "Our DFT code repeated the stable states in r²SCAN as single points on VASP's structures and spins, with its own PAW files and its own energies of the elements. It then searched each for a lower electronic state, with the spin free and the atoms held. The structures, the band edges, any change in a larger supercell and any hydrogen-like estimate are taken from the first calculation, so those aren't checked.", "levels_above_valence_band": {"(0/−1)": {"VASP_eV": 1.41, "dft_eV": 1.41, "difference_as_percent_of_the_gap": 0.0}}, "formation_energy_from_the_elements_in_mid_gap": {"VASP_eV": 1.12, "dft_eV": 1.09, "difference_as_percent": -2.6}, "search_by_charge": {"0": "It found no state more than 0.05 eV lower.", "−1": "It found no state more than 0.05 eV lower."}}}, "HSE06": {"method": {"name": "HSE06 supercell at one k-point, with the atoms relaxed from where r²SCAN left them after a search in PBEsol, and corrected for its size, with r²SCAN's changes of energy in a larger supercell of 128 atoms at four k-points", "program": "Our DFT code, after the semilocal runs in VASP 6.6.1, with our own scripts for the search, the relaxations and the size correction", "known_error": "As it's run here, against 45 measured levels of 3d metals on a site (19 in Si or Ge), this method was 0.18 eV off on average, or 16% of the gap (101% at worst), where guessing mid-gap is 24% off. Any that it didn't find in the gap (7) count as at its edge. That missed our pass mark, since it often mistook the change from one guest to another. As it's run here, 30 levels of 3d metals were 0.18 eV from measured ones on average, or 21% of their mean depth. Any that it didn't find in the gap (5) count as at its edge. The tests of the method as it's run here weren't blind: the calculation, and our rules for which values count, were refined after results on those cases had been seen, though nothing was fitted to them."}, "values": {"host_band_gap_eV": 1.48, "stable_charges": [0, -1], "transition_levels": [{"charges": "0/-1", "above_valence_band_eV": 1.33, "below_conduction_band_eV": 0.15}], "capture_of_a_carrier": {"check_of_the_relaxation_energy": {"method": "r²SCAN in VASP, on its own structures, corrected for each cell's size", "in_the_first_supercell_at_one_k_point_eV": 0.12, "in_128_atoms_with_four_k_points_eV": 0.17}, "charge_before": -1, "captures": "hole", "zero_phonon_line_eV": 1.33, "relaxation_energy_eV": 0.16, "mean_phonon_energy_meV": 22, "huang_rhys_factor": 7.1, "classical_barrier_to_nonradiative_capture_eV": 2.21, "emission_peak_if_radiative_eV": 1.17, "emission_width_at_300_K_eV": 0.22}}}, "DD-RSH-CAM": {"method": {"name": "DD-RSH-CAM supercell at one k-point, with the atoms relaxed from where r²SCAN left them after a search in PBEsol, and corrected for its size, with r²SCAN's changes of energy in a larger supercell of 128 atoms at four k-points", "program": "Our DFT code, after the semilocal runs in VASP 6.6.1, with our own scripts for the search, the relaxations and the size correction", "known_error": "As it's run here, against 42 measured levels of 3d metals on a site (19 in Si or Ge), this method was 0.23 eV off on average, or 19% of the gap (89% at worst), where guessing mid-gap is 24% off. Any that it didn't find in the gap (7) count as at its edge. That missed our pass mark, since it often mistook the change from one guest to another. It gave no value for 3 more. As it's run here, 27 levels of 3d metals were 0.44 eV from measured ones on average, or 51% of their mean depth. We count that as a miss. Any that it didn't find in the gap (7) count as at its edge. It gave no value for 3 more, which may be the harder ones. The tests of the method as it's run here weren't blind: the calculation, and our rules for which values count, were refined after results on those cases had been seen, though nothing was fitted to them."}, "values": {"host_band_gap_eV": 1.71, "stable_charges": [0, -1], "transition_levels": [{"charges": "0/-1", "above_valence_band_eV": 1.23, "below_conduction_band_eV": 0.48}], "capture_of_a_carrier": {"check_of_the_relaxation_energy": {"method": "r²SCAN in VASP, on its own structures, corrected for each cell's size", "in_the_first_supercell_at_one_k_point_eV": 0.12, "in_128_atoms_with_four_k_points_eV": 0.17}, "charge_before": -1, "captures": "hole", "zero_phonon_line_eV": 1.23, "relaxation_energy_eV": 0.18, "mean_phonon_energy_meV": 22, "huang_rhys_factor": 8.2, "classical_barrier_to_nonradiative_capture_eV": 1.49, "emission_peak_if_radiative_eV": 1.04, "emission_width_at_300_K_eV": 0.24}}}}, "formation_energy_from_the_elements_in_mid_gap": {"about": "The guest comes from its element at 0 K, and any atom that it replaces returns to its own, so no compound limits their chemical potentials. The Fermi level is in the middle of HSE06's gap, and each method has its own lowest charge there. The elements have r²SCAN's structures and magnetic orders in each method, but for weak moments and moves worth under 0.05 eV, and any change that r²SCAN found in a larger supercell is added in each. Unless it's noted otherwise, the r²SCAN and rev-vdW-DF2 values are VASP's, shifted by our DFT code's difference from it on single points in r²SCAN. The HSE06 value comes from the same code and supercells as its levels, with no dispersion forces. The rev-vdW-DF2 value comes from single points in VASP on r²SCAN's structures and spins, at each charge within 0.5 eV of the lowest in r²SCAN. HSE06's and rev-vdW-DF2's formation energies haven't been checked against measurements. HSE06's value rests on elemental V, and a hybrid is poorly suited to a metal with partly filled d bands.", "r²SCAN": {"program": "VASP, shifted towards our DFT code", "charge": 0, "energy_eV": 1.09}, "HSE06": {"program": "our DFT code", "charge": 0, "energy_eV": 0.61, "by_charge_with_fermi_level_at_valence_band_top_eV": {"0": 0.61, "−1": 1.94}}, "rev-vdW-DF2": {"program": "VASP, shifted towards our DFT code", "charge": 0, "energy_eV": 1.61}, "agreement": {"on_the_sign": "they agree", "spread_eV": 1.0, "spread_as_percent_of_the_mean_size": 91}}, "explaining_quantities": {"about": "These are for the first supercell, and the charges that came out stable, except those whose energy is only an estimate. Each functional relaxes from the last one's structure, and stops once it's predicted to gain under 8 meV more (16 in r²SCAN, after its first step), so distances may be a few hundredths of an Å off its own minimum, or still the last one's. One k-point can split bonds that should be equal, by as much as 6% for a soft centre in a narrow gap, and so a splitting of that size doesn't show a real distortion. A guest's move off its site may be false too. Orbitals are Kohn–Sham ones at the supercell's one k-point, which misses the band edges, and count from that functional's own valence-band top with no correction for the cell's charge, so they aren't transition levels. The nearest atoms needn't all be bonded.", "host_band_edges_on_r²SCAN's_structure_with_the_mean_potentials_aligned": {"r²SCAN": {"valence_band_top_eV": 0.0, "conduction_band_bottom_eV": 1.06}, "HSE06": {"valence_band_top_eV": -0.17}}, "host_static_permittivity_in_r²SCAN_principal_values": [13.1, 13.1, 13.1], "r²SCAN": {"moments_and_shares": "within VASP's atomic spheres", "nearest_atoms_of_the_replaced_atom_Å": {"As": [2.45, 2.45, 2.45, 2.45]}, "by_charge": {"0": {"nearest_atoms_Å": {"As": [2.46, 2.46, 2.46, 2.47]}, "guest_off_its_site_Å": 0.04, "largest_move_of_a_host_atom_Å": 0.03, "the_cell's_moment_μB": 2, "moment_on_the_guest_μB": 1.94, "highest_filled_orbital": {"eV": -0.22, "percent_on_the_guest": 23}, "lowest_empty_orbital": {"eV": 1.16, "percent_on_the_guest": 64}}, "-1": {"nearest_atoms_Å": {"As": [2.47, 2.47, 2.47, 2.48]}, "guest_off_its_site_Å": 0.1, "largest_move_of_a_host_atom_Å": 0.13, "the_cell's_moment_μB": 3, "moment_on_the_guest_μB": 2.33, "highest_filled_orbital": {"eV": 0.91, "percent_on_the_guest": 67}, "lowest_empty_orbital": {"eV": 1.59, "percent_on_the_guest": 1}}}}, "HSE06": {"moments_and_shares": "Hirshfeld's and Voronoi's, in our DFT code", "nearest_atoms_of_the_replaced_atom_Å": {"As": [2.45, 2.45, 2.45, 2.45]}, "by_charge": {"0": {"no_atom_moved_in_this_functional": true, "nearest_atoms_Å": {"As": [2.46, 2.46, 2.46, 2.47]}, "guest_off_its_site_Å": 0.04, "largest_move_of_a_host_atom_Å": 0.03, "the_cell's_moment_μB": 2, "moment_on_the_guest_μB": 2.03, "highest_filled_orbital": {"eV": -0.27, "percent_on_the_guest": 2}, "lowest_empty_orbital": {"eV": 1.67, "percent_on_the_guest": 44}}, "-1": {"nearest_atoms_Å": {"As": [2.49, 2.49, 2.49, 2.5]}, "guest_off_its_site_Å": 0.12, "largest_move_of_a_host_atom_Å": 0.16, "the_cell's_moment_μB": 3, "moment_on_the_guest_μB": 2.58, "highest_filled_orbital": {"eV": 0.53, "percent_on_the_guest": 50}, "lowest_empty_orbital": {"eV": 2.01, "percent_on_the_guest": 1}}}}, "DD-RSH-CAM": {"moments_and_shares": "Hirshfeld's and Voronoi's, in our DFT code", "nearest_atoms_of_the_replaced_atom_Å": {"As": [2.44, 2.44, 2.44, 2.44]}, "by_charge": {"0": {"nearest_atoms_Å": {"As": [2.48, 2.48, 2.48, 2.49]}, "guest_off_its_site_Å": 0.04, "largest_move_of_a_host_atom_Å": 0.05, "the_cell's_moment_μB": 2, "moment_on_the_guest_μB": 2.08, "highest_filled_orbital": {"eV": -0.26, "percent_on_the_guest": 2}, "lowest_empty_orbital": {"eV": 1.85, "percent_on_the_guest": 39}}, "-1": {"nearest_atoms_Å": {"As": [2.52, 2.52, 2.52, 2.52]}, "guest_off_its_site_Å": 0.13, "largest_move_of_a_host_atom_Å": 0.21, "the_cell's_moment_μB": 3, "moment_on_the_guest_μB": 2.68, "highest_filled_orbital": {"eV": 0.15, "percent_on_the_guest": 40}, "lowest_empty_orbital": {"eV": 2.13, "percent_on_the_guest": 1}}}}}, "structure": {"host": {"relaxed_in": "r²SCAN", "relaxed_by": "our DFT code", "cell": {"a": 11.34}, "sites": [["Ga", "4a", 0, 0, 0], ["Ga", "24g", 0.0002, 0.25, 0.25], ["Al", "4b", 0.5, 0.5, 0.5], ["As", "16e", 0.3751, 0.3751, 0.3751], ["As", "16e", 0.875, 0.875, 0.875]], "starting_structure": "an ordered model of a disordered alloy, made by putting other elements into a structure from the Materials Project or the Crystallography Open Database and relaxing it with the learned potential PET-OMat"}, "defect_in_r²SCAN": {"supercell_vectors_Å": [[0.0, 11.34, 0.0], [-11.34, 0.0, 0.0], [0.0, 0.0, 11.34]], "the_16_nearest_atoms_from_the_guest_by_charge_Å": {"0": [["As", -1.4, -1.4, -1.46], ["As", 1.46, -1.4, 1.41], ["As", -1.4, 1.46, 1.4], ["As", 1.43, 1.43, -1.43], ["Ga", -2.82, -2.81, -0.03], ["Ga", 0.03, -2.82, 2.82], ["Ga", -2.82, 0.04, 2.82], ["Ga", 0.03, -2.81, -2.87], ["Ga", -2.82, 0.04, -2.87], ["Ga", 2.87, -2.81, -0.03], ["Ga", 2.87, 0.04, 2.82], ["Ga", -2.82, 2.87, -0.03], ["Ga", 0.03, 2.87, 2.82], ["Ga", 2.86, 0.04, -2.86], ["Ga", 0.03, 2.87, -2.86], ["Ga", 2.86, 2.86, -0.03]], "-1": [["As", -1.48, -1.47, -1.33], ["As", -1.48, 1.33, 1.48], ["As", 1.33, -1.47, 1.48], ["As", 1.43, 1.43, -1.43], ["Ga", 2.8, -0.04, -2.8], ["Ga", 2.8, 2.8, 0.04], ["Ga", -0.04, 2.8, -2.8], ["Ga", -0.08, -2.88, -2.77], ["Ga", 2.77, -2.88, 0.08], ["Ga", 2.77, -0.08, 2.88], ["Ga", -2.88, -0.08, -2.77], ["Ga", -0.08, 2.77, 2.88], ["Ga", -2.88, 2.77, 0.08], ["Ga", -2.9, -2.89, 0.03], ["Ga", -0.03, -2.9, 2.9], ["Ga", -2.9, -0.03, 2.9]]}}}, "notes": {"on all the methods": ["Charges from +2 to −4 were calculated, in a supercell of 64 atoms whose images lie 11.3 Å apart. There, at one mean-value k-point, away from Γ, VASP relaxed 47 defect structures with PBEsol, and then, with r²SCAN, the best at each charge that the defect held. A relaxation stops, often at its first step in the second functional, once it is predicted to gain under 4 meV more in the first or 8 meV in the second (16 after its first step), and that gain is counted. One that runs out of steps may have up to 50 meV left. The size correction (after Kumagai and Oba) uses a static permittivity of 13.1. Of the structures in PBEsol, 12 began from random distortions, at charges of +1, 0 and −1. Where PBEsol left other forms near the best there, the lowest few were relaxed in r²SCAN too. That stage found no clearly lower state that is counted.", "Only the nearest neighbours are listed, so longer bonds may be left out.", "Every value leaves out spin–orbit coupling, which in r²SCAN narrows the host's gap by 0.10 eV (10%).", "The host was relaxed with its symmetry kept. On a coarser k-mesh that both codes took, VASP's gap with the supercell's PAW files differs from our DFT code's in HSE06 by −0.015 eV (−1.0%), and in DD-RSH-CAM by −0.066 eV (−3.8%). The conduction-band bottom is set by our DFT code's gap, so depths below it from VASP's cells would change by as much against VASP's own.", "DD-RSH-CAM's share of exact exchange comes from the electronic permittivity in r²SCAN, and wasn't made self-consistent. Fitted to the screening in the random-phase approximation on r²SCAN's bands, its inverse range is 1.20 Å⁻¹.", "The search can still miss a lower structure. In 91 settled defects of a random sample, twelve further random starting structures at each charge that they held lowered the least energy at some Fermi level by over 0.1 eV in 11, in r²SCAN's first supercell. The median of those falls was 0.4 eV (17% of the gap), and the largest 1.9 eV. Counting unstable charges too, 27 of 424 states fell by over 0.1 eV. This record's values include no such further random structures.", "To scale any error here, 0.1 eV is 6.7% of this crystal's gap in HSE06. The tests and other runs of ours that the methods' notes cite mostly used earlier builds of the programs."], "on r²SCAN": ["Aligned by the mean electrostatic potential, HSE06's valence-band top lies 0.17 eV below r²SCAN's, and its conduction-band bottom 0.25 eV above r²SCAN's, whose gap is 1.06 eV with the supercell's settings. Unless it is said below, a deep level stays put while those edges move, so its depth changes by that edge's shift.", "With r²SCAN, VASP also relaxed the states that are stable or nearly so in a larger supercell, of 128 atoms whose images lie 16.0 Å apart, and corrected them likewise. That changed their energies by +0.01 eV at 0 and +0.15 eV at −1. In that cell they and the perfect crystal were last relaxed with four k-points in place of one, which by itself changed their energies by up to 0.07 eV. One more state was run in that cell, but at a charge of +1, a carrier that was held in the first cell didn't stay localised there by our test, which can be too strict, so its energy is less sure. The results include those changes, while the structures are the first cell's. Any other charge takes the change of the nearest one that was repeated. Counting from the valence-band top, the first cell alone gave (0/−1) at 1.27 eV. A still larger cell might move (0/−1) by up to as much again, either way.", "No positive state was found to be stable in the gap (though the crossing (+1/0) lies only 0.14 eV inside the valence band).", "At a charge of 0, with two unpaired electrons and 87% of the atoms' spin on one V, it has 4 As at 2.47 Å, where Al had 4 As at 2.45 Å. At a charge of −1, with three unpaired electrons and 85% of the atoms' spin on one V, it has 4 As at 2.48 Å, where Al had 4 As at 2.45 Å.", "These energies put the crystal 2 meV per atom above its competing phases of other formulas, which is within the functional's error, so it is taken as level with them, which narrows the chemical potentials' range or fixes them.", "Where V has a partly filled d or f shell, its levels are less sure, since r²SCAN misplaces such a shell.", "With the Fermi level at the valence-band top, the formation energy is 10.47 eV at a charge of −4. By these runs that charge is never stable, and in a larger cell the defect may not keep it.", "No formation energy is given at a charge of −2 or −3, where the spin that lay lowest in PBEsol had some of its charge in a band, so that the one that was kept may be an excited state.", "The level (0/−1) lies inside r²SCAN's own conduction band, and would leave the gap if it moved with that edge to HSE06's. The level (0/−1) lies so near the conduction-band bottom that the charge −1 may not be stable.", "The chemical potentials rest on energies at 0 K in r²SCAN, by our DFT code, of the elements, the host and any competing phases, each relaxed within its symmetry and searched for lower magnetic states in small cells. Those phases were picked from lists of known and predicted crystals by earlier calculations and learned potentials' estimates, so one may have been missed. Unmeasured cells that seem to be only the host with a little of the guest weren't counted.", "The formation energy depends only on the difference between the two chemical potentials, and other pairs may give the same."], "on HSE06": ["Our DFT code then relaxed the perfect cell and ten of the defect's structures in HSE06, on the same lattice. The perfect cell's atoms hardly moved. The valence-band top and the gap of 1.48 eV are HSE06's by our DFT code for the crystal's own cell, whose atoms were relaxed likewise, but on a k-mesh and with its symmetry kept. That hardly changed the gap.", "At each structure's end our DFT code searched for a lower electronic state, with the net spin free. The atoms were held in that search, so it can miss a state that is lower only once they have moved. At a charge of +2 it found a state 0.13 eV lower, with a net moment of 2.0 μB, which isn't counted, since a carrier is in a band or a wide orbital there, which gains too much by exchange with itself in so small a cell. At a charge of +1 it found a state 0.08 eV lower, with a net moment of 3.0 μB, which isn't counted, since a carrier is in a band or a wide orbital there, which gains too much by exchange with itself in so small a cell. At a charge of −2 it found a state 1.07 eV lower, with a net moment of 2.0 μB, which isn't counted, since a carrier is in a band or a wide orbital there, which gains too much by exchange with itself in so small a cell.", "With r²SCAN, VASP also relaxed the states that are stable or nearly so in a larger supercell, of 128 atoms whose images lie 16.0 Å apart, and corrected them likewise. That changed their energies by +0.01 eV at 0 and +0.15 eV at −1. In that cell they and the perfect crystal were last relaxed with four k-points in place of one, which by itself changed their energies by up to 0.07 eV. One more state was run in that cell, but at a charge of +1, a carrier that was held in the first cell didn't stay localised there by our test, which can be too strict, so its energy is less sure. HSE06 wasn't run in that cell, and its energies at those charges are given the same changes. A still larger cell might move a level by up to as much again, either way. Any other charge takes the change of the nearest one that was repeated.", "As the Fermi level rises through the gap, the defect's charge goes from 0 to −1. (0/−1) lies 1.33 eV above the valence-band top and 0.15 eV below the conduction-band bottom. No positive state was found to be stable in the gap (though the crossing (+1/0) lies only 0.48 eV inside the valence band).", "Counting from the valence-band top, the study from r²SCAN's energies, in the same gap, has (0/−1) at 1.41 eV.", "At a charge of 0, with two unpaired electrons and 92% of the atoms' spin on one V, it has 4 As at 2.47 Å, where Al had 4 As at 2.45 Å. At a charge of −1, with three unpaired electrons and 85% of the atoms' spin on one V, it has 4 As at 2.49 Å, where Al had 4 As at 2.45 Å.", "In HSE06 some of the charge is in a band at a charge of −3 and −4, so those are left out.", "The defect's own relaxation in HSE06 gained 0.01 eV at +2, 0.01 eV at +1, 0.00 eV at 0, 0.01 eV at −1 and 0.02 eV at −2.", "At a charge of −1 the defect can capture a hole from the valence-band top, which frees 1.33 eV. The atoms then move, by 2.5 amu^½ Å in mass-weighted distance, and give 0.16 eV to phonons, so the emission peaks at 1.17 eV. Of that relaxation, 0.02 eV is the correction for the cell's size, mostly for the ions' polarisation beyond it. The motion and its forces are only those within the cell. By the forces that set off that motion, the phonons' mean energy is 22 meV, and so the Huang–Rhys factor is 7.1. That makes the band 0.14 eV wide at half its height in the cold, and 0.22 eV at 300 K. The two states' parabolas cross 2.2 eV up, which is the classical barrier to capture without light. Any error in HSE06's gap passes into these energies. Stiff modes rule the phonons' mean energy, so the Huang–Rhys factor is a lower bound. This isn't the light of a transition within V's own d or f shells, which wasn't calculated. This hybrid's light, as it's calculated here, wasn't checked against measurement.", "Where V has a partly filled d or f shell, its levels are less sure, since its starting structures and spins come from semilocal functionals, and a hybrid too can misplace such a shell."], "on DD-RSH-CAM": ["Our DFT code then relaxed the perfect cell and ten of the defect's structures in DD-RSH-CAM, on the same lattice. The perfect cell's atoms moved by up to 0.01 Å, which gained 0.00 eV, and the defect's structures were given the same moves beforehand. The valence-band top and the gap of 1.71 eV are DD-RSH-CAM's by our DFT code for the crystal's own cell, whose atoms were relaxed likewise, but on a k-mesh and with its symmetry kept. That hardly changed the gap. DD-RSH-CAM's share of exact exchange falls from 100% at short range to 9% at long range, which is the inverse of the crystal's electronic permittivity, and is half way between at 0.4 Å.", "At each structure's end our DFT code searched for a lower electronic state, with the net spin free. The atoms were held in that search, so it can miss a state that is lower only once they have moved. At a charge of +2 it found a state 0.73 eV lower, with a net moment of 4.0 μB, which isn't counted, since a carrier is in a band or a wide orbital there, which gains too much by exchange with itself in so small a cell. At a charge of −2 it found a state 1.63 eV lower, with a net moment of 2.0 μB, which isn't counted, since a carrier is in a band or a wide orbital there, which gains too much by exchange with itself in so small a cell.", "With r²SCAN, VASP also relaxed the states that are stable or nearly so in a larger supercell, of 128 atoms whose images lie 16.0 Å apart, and corrected them likewise. That changed their energies by +0.01 eV at 0 and +0.15 eV at −1. In that cell they and the perfect crystal were last relaxed with four k-points in place of one, which by itself changed their energies by up to 0.07 eV. One more state was run in that cell, but at a charge of +1, a carrier that was held in the first cell didn't stay localised there by our test, which can be too strict, so its energy is less sure. DD-RSH-CAM wasn't run in that cell, and its energies at those charges are given the same changes. A still larger cell might move a level by up to as much again, either way. Any other charge takes the change of the nearest one that was repeated.", "As the Fermi level rises through the gap, the defect's charge goes from 0 to −1. (0/−1) lies 1.23 eV above the valence-band top and 0.48 eV below the conduction-band bottom. No positive state was found to be stable in the gap.", "Counting from the valence-band top, the study from r²SCAN's energies, in HSE06's gap of 1.5 eV, has (0/−1) at 1.41 eV. That puts (0/−1) 0.07 eV below HSE06's conduction-band bottom.", "At a charge of 0, with two unpaired electrons and 93% of the atoms' spin on one V, it has 4 As at 2.48 Å, where Al had 4 As at 2.44 Å. At a charge of −1, with three unpaired electrons and 89% of the atoms' spin on one V, it has 4 As at 2.52 Å, where Al had 4 As at 2.44 Å.", "In DD-RSH-CAM some of the charge is in a band at a charge of +1, −3 and −4, so those are left out.", "The defect's own relaxation in DD-RSH-CAM gained 0.01 eV at +2, 0.01 eV at 0, 0.06 eV at −1 and 0.05 eV at −2.", "At a charge of −1 the defect can capture a hole from the valence-band top, which frees 1.23 eV. The atoms then move, by 2.6 amu^½ Å in mass-weighted distance, and give 0.18 eV to phonons, so the emission peaks at 1.04 eV. Of that relaxation, 0.02 eV is the correction for the cell's size, mostly for the ions' polarisation beyond it. The motion and its forces are only those within the cell. By the forces that set off that motion, the phonons' mean energy is 22 meV, and so the Huang–Rhys factor is 8.2. That makes the band 0.15 eV wide at half its height in the cold, and 0.24 eV at 300 K. The two states' parabolas cross 1.5 eV up, which is the classical barrier to capture without light. Any error in DD-RSH-CAM's gap passes into these energies. Stiff modes rule the phonons' mean energy, so the Huang–Rhys factor is a lower bound. This isn't the light of a transition within V's own d or f shells, which wasn't calculated. This hybrid's light, as it's calculated here, wasn't checked against measurement.", "Where V has a partly filled d or f shell, its levels are less sure, since its starting structures and spins come from semilocal functionals, and a hybrid too can misplace such a shell."]}, "run_times": ["HSE06 single point, with a search for lower states, in our DFT code, 2 runs (64 atoms): 328 to 383 s each on 8 vCPUs (AMD EPYC).", "HSE06 relaxation, with a search for lower states, in our DFT code, 11 runs (64 atoms): 191 to 8,729 s each on 8 vCPUs (AMD EPYC, Intel Xeon).", "HSE06 band edges of the host in our DFT code, 2 runs (16 atoms): 33 s each on 16 vCPUs (AMD EPYC).", "HSE06 relaxation of the host's own cell in our DFT code (16 atoms): 37 s on 16 vCPUs (Intel Xeon).", "DD-RSH-CAM single point, with a search for lower states, in our DFT code, 2 runs (64 atoms): 414 to 532 s each on 8 vCPUs (AMD EPYC).", "DD-RSH-CAM relaxation, with a search for lower states, in our DFT code, 11 runs (64 atoms): 244 to 13,239 s each on 8 vCPUs (AMD EPYC, Intel Xeon).", "DD-RSH-CAM band edges of the host in our DFT code, 2 runs (16 atoms): 34 to 36 s each on 16 vCPUs (AMD EPYC).", "DD-RSH-CAM relaxation of the host's own cell in our DFT code (16 atoms): 61 s on 8 vCPUs (AMD EPYC).", "HSE06 single point of a reference in our DFT code, 2 runs (1 atoms): 7 to 14 s each on 8 vCPUs (AMD EPYC).", "r²SCAN single point, with a search for lower states, in our DFT code, 3 runs (64 atoms): 52 to 278 s each on 8 vCPUs (AMD EPYC, Intel Xeon).", "r²SCAN single point of a reference in our DFT code, 2 runs (1 atoms): 2 to 3 s each on 8 vCPUs (AMD EPYC)."]}